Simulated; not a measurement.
{"formula": "La3Ni2Si2N3", "space_group": "I4/mmm", "property": "Bader charges", "method": {"name": "r²SCAN, with Bader's analysis of the density", "program": "our DFT code", "known_error": "In our tests on over 100 crystals, our DFT code's and VASP's mean charges of an element differed by 0.01 e in the median, and by about 0.3 e at most, in perchlorates, where our DFT code's match a calculation with all the electrons."}, "notes": ["Sites are numbered by element in the order of the structure's list, and are given only where an element's atoms differ by 0.05 e or more.", "A Bader charge is not an oxidation state: in a salt it's usually smaller, and in an alloy it also counts how the atoms share the space.", "Our own script averages the atoms' charges, and gives any maximum of the density on a bond between two like atoms of a non-metal or metalloid to those atoms.", "Electrons between the atoms, as in an electride, count as an atom's unless the density has a maximum there."], "values": {"mean_charges_e": {"La": 1.76, "Ni": -0.55, "Si": 0.88, "N": -1.99}, "charges_of_unlike_sites_e": {"La1": 1.8, "La2": 1.75, "N1": -1.82, "N2": -2.07}, "mean_basin_volumes_Å3": {"La": 19.8, "Ni": 14.2, "Si": 11.4, "N": 16.2}}, "structure": {"cell": {"a": 3.806, "c": 22.01}, "sites": [["La", "2a", 0, 0, 0], ["La", "4e", 0, 0, 0.3807], ["Ni", "4d", 0, 0.5, 0.25], ["Si", "4e", 0, 0, 0.1935], ["N", "2b", 0, 0, 0.5], ["N", "4e", 0, 0, 0.1134]], "relaxed_in": "r²SCAN", "starting_structure": "a calculated one from the Open Quantum Materials Database"}, "ground_state": {"method": "r²SCAN", "program": "our DFT code", "energy_above_hull_meV_per_atom": 0, "magnetic_order": "none"}, "run_times": {"this_property": ["Our DFT code, r²SCAN single point with Bader charges (10 atoms, 675 k-points): 30 s on 4 vCPUs (AMD EPYC)."]}}